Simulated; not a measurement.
{"series": "on several surfaces: SnI₄ binds at X–H and loses I as HI", "what_changes": "the surface", "about": "These values are gathered from the members' own records, and the series may have further members that aren't given here. A pair of members is compared in the methods that have both. The methods disagree on it if two put it in opposite orders, each by more than any stated margin, and it's otherwise too close to tell if one is within that margin. Signs are counted likewise. A percentage is null where the mean size is within the margin. Agreement between methods doesn't show that they're right.", "quantities": [{"quantity": "the barrier from the lowest earlier minimum on the surface to the saddle, in eV", "methods_and_checks": [{"for": ["amorphous InGaZnO₄ with 6.9 OH per nm²", "hydroxylated monoclinic HfO₂(-111), with 2.3 terminal OH and 2.3 bridging OH per nm²", "hydroxylated α-Al₂O₃(0001), with 15.3 bridging OH per nm²"], "about": "Plane-wave PAW DFT on slabs in VASP 6.6.1, with no zero-point terms. A learned potential proposed the structures, r²SCAN+rVV10 converged them, and any other method is a single point on those. This sort of step missed our check against measurements. Against 4 measured apparent activation energies, of silanes with silica's OH and of water with Al–CH₃, with zero-point terms added, r²SCAN+rVV10 was off by 0.27 eV on average (31% of their mean size), and too low in 2. On the same structures the error was 0.26 eV (30%) in HSE06-D3(BJ), 0.28 eV (33%) in rev-vdW-DF2, 0.48 eV (56%) in RPBE. Of 5 differences over 0.3 eV between those cases, r²SCAN+rVV10 had the right sign in 3, and was off by 0.45 eV (55%) on average. One reference was measured in supercritical CO₂, and one is our slope through two measured rates. No barrier of a metal precursor, or on a nitride, was checked. As a rough test of energies, one molecule's ligand exchanges in r²SCAN+rVV10 released this share of a whole cycle's measured heat, which includes the film's condensation: 72% for Al₂O₃. These checks, and any counts of repeated searches, are from calculations in our DFT code, another code. On our DFT code's structures for 81 cases, VASP's barriers and energies differed from that code's by a mean 0.016 eV in r²SCAN+rVV10 (1.4% of their mean size), by 0.009 eV or less in HSE06-D3(BJ) and RPBE (under 1%), and by 0.031 eV in rev-vdW-DF2 (3%). In the 38 quickest of 64 cases that were repeated whole, r²SCAN+rVV10's values differed by a median 0.013 eV (1%). But three of those searches ended with another path or site, and had values up to fourfold, or 1.5 eV, apart. RPBE has no dispersion term, so can put a state that dispersion binds, as it does a large adsorbed molecule, far too high. The methods' agreement is therefore also counted without it."}, {"for": ["α-cristobalite SiO₂(101) with 4.9 single silanols per nm²", "β-Si₃N₄(0001) with 6.0 NH₂ and 6.0 NH per nm²"], "about": "Plane-wave PAW DFT on slabs in VASP 6.6.1, with no zero-point terms. A learned potential proposed the structures, r²SCAN+rVV10 converged them, and any other method is a single point on those. This sort of step missed our check against measurements. Against 4 measured apparent activation energies, of silanes with silica's OH and of water with Al–CH₃, with zero-point terms added, r²SCAN+rVV10 was off by 0.27 eV on average (31% of their mean size), and too low in 2. On the same structures the error was 0.26 eV (30%) in HSE06-D3(BJ), 0.28 eV (33%) in rev-vdW-DF2, 0.48 eV (56%) in RPBE. Of 5 differences over 0.3 eV between those cases, r²SCAN+rVV10 had the right sign in 3, and was off by 0.45 eV (55%) on average. One reference was measured in supercritical CO₂, and one is our slope through two measured rates. No barrier of a metal precursor, or on a nitride, was checked. As a rough test of energies, one molecule's ligand exchanges in r²SCAN+rVV10 released this share of a whole cycle's measured heat, which includes the film's condensation: 72% for Al₂O₃. These checks, and any counts of repeated searches, are from calculations in our DFT code, another code. On our DFT code's structures for 81 cases, VASP's barriers and energies differed from that code's by a mean 0.016 eV in r²SCAN+rVV10 (1.4% of their mean size), by 0.009 eV or less in HSE06-D3(BJ) and RPBE (under 1%), and by 0.031 eV in rev-vdW-DF2 (3%). In the 38 quickest of 64 cases that were repeated whole, r²SCAN+rVV10's values differed by a median 0.013 eV (1%). But three of those searches ended with another path or site, and had values up to fourfold, or 1.5 eV, apart. RPBE has no dispersion term, so can put a state that dispersion binds, as it does a large adsorbed molecule, far too high. The methods' agreement is therefore also counted without it. A value “on a cluster” is a hybrid's on the slab, corrected to the named method on a cluster that is cut from it, and so isn't independent of that hybrid's."}], "members": [{"member": "amorphous InGaZnO₄ with 6.9 OH per nm²", "note": "Only a part of the step has a saddle."}, {"member": "hydroxylated monoclinic HfO₂(-111), with 2.3 terminal OH and 2.3 bridging OH per nm²", "note": "Its own record lists a doubt. Its barrier is out of a deeper well, in which a ligand has passed to the surface.", "r²SCAN+rVV10": 1.01, "HSE06-D3(BJ)": 1.08, "rev-vdW-DF2": 0.88, "RPBE": 0.92}, {"member": "hydroxylated α-Al₂O₃(0001), with 15.3 bridging OH per nm²", "note": "Only a part of the step has a saddle."}, {"member": "α-cristobalite SiO₂(101) with 4.9 single silanols per nm²", "r²SCAN+rVV10": 1.14, "HSE06-D3(BJ)": 1.26, "rev-vdW-DF2": 1.11, "RPBE": 1.4, "ωB97M-V on a cluster": 1.37}, {"member": "β-Si₃N₄(0001) with 6.0 NH₂ and 6.0 NH per nm²", "note": "Its own record lists a doubt. Its largest rise ends at a product far above its lowest.", "r²SCAN+rVV10": 0.64, "HSE06-D3(BJ)": 0.63, "rev-vdW-DF2": 0.67, "RPBE": 1.12, "ωB97M-V on a cluster": 0.77}], "agreement": {"margin": 0.03, "all methods but RPBE and ωB97M-V on a cluster": {"on_each_member's_sign": {"agree": 3, "disagree": 0}, "on_each_pair's_order": {"agree": 3, "disagree": 0}}, "all methods": {"on_each_member's_sign": {"agree": 3, "disagree": 0}, "on_each_pair's_order": {"agree": 2, "disagree": 1}}, "HSE06-D3(BJ) against r²SCAN+rVV10": {"on_each_member's_sign": {"agree": 3, "disagree": 0}, "on_each_pair's_order": {"agree": 3, "disagree": 0}, "mean_difference": 0.06, "mean_absolute_difference_as_percent_of_the_mean_size": 7.2, "mean_absolute_difference_in_changes_between_members_as_percent_of_their_mean_size": 26.0}, "rev-vdW-DF2 against r²SCAN+rVV10": {"on_each_member's_sign": {"agree": 3, "disagree": 0}, "on_each_pair's_order": {"agree": 3, "disagree": 0}, "mean_difference": -0.0433, "mean_absolute_difference_as_percent_of_the_mean_size": 6.8, "mean_absolute_difference_in_changes_between_members_as_percent_of_their_mean_size": 32.0}, "RPBE against r²SCAN+rVV10": {"on_each_member's_sign": {"agree": 3, "disagree": 0}, "on_each_pair's_order": {"agree": 2, "disagree": 1}, "mean_difference": 0.217, "mean_absolute_difference_as_percent_of_the_mean_size": 29.7, "mean_absolute_difference_in_changes_between_members_as_percent_of_their_mean_size": 114.0}, "ωB97M-V on a cluster against r²SCAN+rVV10": {"on_each_member's_sign": {"agree": 2, "disagree": 0}, "on_each_pair's_order": {"agree": 1, "disagree": 0}, "mean_difference": 0.18, "mean_absolute_difference_as_percent_of_the_mean_size": 20.2, "mean_absolute_difference_in_changes_between_members_as_percent_of_their_mean_size": 20.0}}}, {"quantity": "the largest rise on the whole way from the reactants to the products, any desorption included, in eV", "methods_and_checks": [{"for": ["amorphous InGaZnO₄ with 6.9 OH per nm²", "hydroxylated monoclinic HfO₂(-111), with 2.3 terminal OH and 2.3 bridging OH per nm²", "hydroxylated α-Al₂O₃(0001), with 15.3 bridging OH per nm²"], "about": "Plane-wave PAW DFT on slabs in VASP 6.6.1, with no zero-point terms. A learned potential proposed the structures, r²SCAN+rVV10 converged them, and any other method is a single point on those. This sort of step missed our check against measurements. Against 4 measured apparent activation energies, of silanes with silica's OH and of water with Al–CH₃, with zero-point terms added, r²SCAN+rVV10 was off by 0.27 eV on average (31% of their mean size), and too low in 2. On the same structures the error was 0.26 eV (30%) in HSE06-D3(BJ), 0.28 eV (33%) in rev-vdW-DF2, 0.48 eV (56%) in RPBE. Of 5 differences over 0.3 eV between those cases, r²SCAN+rVV10 had the right sign in 3, and was off by 0.45 eV (55%) on average. One reference was measured in supercritical CO₂, and one is our slope through two measured rates. No barrier of a metal precursor, or on a nitride, was checked. As a rough test of energies, one molecule's ligand exchanges in r²SCAN+rVV10 released this share of a whole cycle's measured heat, which includes the film's condensation: 72% for Al₂O₃. These checks, and any counts of repeated searches, are from calculations in our DFT code, another code. On our DFT code's structures for 81 cases, VASP's barriers and energies differed from that code's by a mean 0.016 eV in r²SCAN+rVV10 (1.4% of their mean size), by 0.009 eV or less in HSE06-D3(BJ) and RPBE (under 1%), and by 0.031 eV in rev-vdW-DF2 (3%). In the 38 quickest of 64 cases that were repeated whole, r²SCAN+rVV10's values differed by a median 0.013 eV (1%). But three of those searches ended with another path or site, and had values up to fourfold, or 1.5 eV, apart. RPBE has no dispersion term, so can put a state that dispersion binds, as it does a large adsorbed molecule, far too high. The methods' agreement is therefore also counted without it."}, {"for": ["α-cristobalite SiO₂(101) with 4.9 single silanols per nm²", "β-Si₃N₄(0001) with 6.0 NH₂ and 6.0 NH per nm²"], "about": "Plane-wave PAW DFT on slabs in VASP 6.6.1, with no zero-point terms. A learned potential proposed the structures, r²SCAN+rVV10 converged them, and any other method is a single point on those. This sort of step missed our check against measurements. Against 4 measured apparent activation energies, of silanes with silica's OH and of water with Al–CH₃, with zero-point terms added, r²SCAN+rVV10 was off by 0.27 eV on average (31% of their mean size), and too low in 2. On the same structures the error was 0.26 eV (30%) in HSE06-D3(BJ), 0.28 eV (33%) in rev-vdW-DF2, 0.48 eV (56%) in RPBE. Of 5 differences over 0.3 eV between those cases, r²SCAN+rVV10 had the right sign in 3, and was off by 0.45 eV (55%) on average. One reference was measured in supercritical CO₂, and one is our slope through two measured rates. No barrier of a metal precursor, or on a nitride, was checked. As a rough test of energies, one molecule's ligand exchanges in r²SCAN+rVV10 released this share of a whole cycle's measured heat, which includes the film's condensation: 72% for Al₂O₃. These checks, and any counts of repeated searches, are from calculations in our DFT code, another code. On our DFT code's structures for 81 cases, VASP's barriers and energies differed from that code's by a mean 0.016 eV in r²SCAN+rVV10 (1.4% of their mean size), by 0.009 eV or less in HSE06-D3(BJ) and RPBE (under 1%), and by 0.031 eV in rev-vdW-DF2 (3%). In the 38 quickest of 64 cases that were repeated whole, r²SCAN+rVV10's values differed by a median 0.013 eV (1%). But three of those searches ended with another path or site, and had values up to fourfold, or 1.5 eV, apart. RPBE has no dispersion term, so can put a state that dispersion binds, as it does a large adsorbed molecule, far too high. The methods' agreement is therefore also counted without it. A value “on a cluster” is a hybrid's on the slab, corrected to the named method on a cluster that is cut from it, and so isn't independent of that hybrid's."}], "members": [{"member": "amorphous InGaZnO₄ with 6.9 OH per nm²", "note": "Its own record lists a doubt. It lies at whichever site of one amorphous patch its own search chose, so a difference from another member can be that of their sites.", "r²SCAN+rVV10": 1.72, "HSE06-D3(BJ)": 1.78, "rev-vdW-DF2": 1.51, "RPBE": 1.53}, {"member": "hydroxylated monoclinic HfO₂(-111), with 2.3 terminal OH and 2.3 bridging OH per nm²", "note": "Its own record lists a doubt. Its barrier is out of a deeper well, in which a ligand has passed to the surface.", "r²SCAN+rVV10": 1.61, "HSE06-D3(BJ)": 1.83, "rev-vdW-DF2": 1.41, "RPBE": 1.41}, {"member": "hydroxylated α-Al₂O₃(0001), with 15.3 bridging OH per nm²", "note": "Its own record lists a doubt. Its largest rise ends at a product far above its lowest.", "r²SCAN+rVV10": 0.91, "HSE06-D3(BJ)": 0.96, "rev-vdW-DF2": 0.96, "RPBE": 1.84}, {"member": "α-cristobalite SiO₂(101) with 4.9 single silanols per nm²", "r²SCAN+rVV10": 1.15, "HSE06-D3(BJ)": 1.29, "rev-vdW-DF2": 1.13, "RPBE": 1.76, "ωB97M-V on a cluster": 1.37}, {"member": "β-Si₃N₄(0001) with 6.0 NH₂ and 6.0 NH per nm²", "note": "Its own record lists a doubt. Its largest rise ends at a product far above its lowest.", "r²SCAN+rVV10": 1.78, "HSE06-D3(BJ)": 1.95, "rev-vdW-DF2": 1.75, "RPBE": 2.19, "ωB97M-V on a cluster": 1.8}], "agreement": {"margin": 0.03, "all methods but RPBE and ωB97M-V on a cluster": {"on_each_member's_sign": {"agree": 5, "disagree": 0}, "on_each_pair's_order": {"agree": 9, "disagree": 1}}, "all methods": {"on_each_member's_sign": {"agree": 5, "disagree": 0}, "on_each_pair's_order": {"agree": 4, "disagree": 6}}, "HSE06-D3(BJ) against r²SCAN+rVV10": {"on_each_member's_sign": {"agree": 5, "disagree": 0}, "on_each_pair's_order": {"agree": 9, "disagree": 1}, "mean_difference": 0.128, "mean_absolute_difference_as_percent_of_the_mean_size": 8.9, "mean_absolute_difference_in_changes_between_members_as_percent_of_their_mean_size": 19.5}, "rev-vdW-DF2 against r²SCAN+rVV10": {"on_each_member's_sign": {"agree": 5, "disagree": 0}, "on_each_pair's_order": {"agree": 10, "disagree": 0}, "mean_difference": -0.082, "mean_absolute_difference_as_percent_of_the_mean_size": 7.1, "mean_absolute_difference_in_changes_between_members_as_percent_of_their_mean_size": 30.3}, "RPBE against r²SCAN+rVV10": {"on_each_member's_sign": {"agree": 5, "disagree": 0}, "on_each_pair's_order": {"agree": 5, "disagree": 5}, "mean_difference": 0.312, "mean_absolute_difference_as_percent_of_the_mean_size": 32.6, "mean_absolute_difference_in_changes_between_members_as_percent_of_their_mean_size": 132.5}, "ωB97M-V on a cluster against r²SCAN+rVV10": {"on_each_member's_sign": {"agree": 2, "disagree": 0}, "on_each_pair's_order": {"agree": 1, "disagree": 0}, "mean_difference": 0.12, "mean_absolute_difference_as_percent_of_the_mean_size": 8.2, "mean_absolute_difference_in_changes_between_members_as_percent_of_their_mean_size": 31.7}}}, {"quantity": "the saddle's energy from the gas, in eV", "methods_and_checks": [{"for": ["amorphous InGaZnO₄ with 6.9 OH per nm²", "hydroxylated monoclinic HfO₂(-111), with 2.3 terminal OH and 2.3 bridging OH per nm²", "hydroxylated α-Al₂O₃(0001), with 15.3 bridging OH per nm²"], "about": "Plane-wave PAW DFT on slabs in VASP 6.6.1, with no zero-point terms. A learned potential proposed the structures, r²SCAN+rVV10 converged them, and any other method is a single point on those. This sort of step missed our check against measurements. Against 4 measured apparent activation energies, of silanes with silica's OH and of water with Al–CH₃, with zero-point terms added, r²SCAN+rVV10 was off by 0.27 eV on average (31% of their mean size), and too low in 2. On the same structures the error was 0.26 eV (30%) in HSE06-D3(BJ), 0.28 eV (33%) in rev-vdW-DF2, 0.48 eV (56%) in RPBE. Of 5 differences over 0.3 eV between those cases, r²SCAN+rVV10 had the right sign in 3, and was off by 0.45 eV (55%) on average. One reference was measured in supercritical CO₂, and one is our slope through two measured rates. No barrier of a metal precursor, or on a nitride, was checked. As a rough test of energies, one molecule's ligand exchanges in r²SCAN+rVV10 released this share of a whole cycle's measured heat, which includes the film's condensation: 72% for Al₂O₃. These checks, and any counts of repeated searches, are from calculations in our DFT code, another code. On our DFT code's structures for 81 cases, VASP's barriers and energies differed from that code's by a mean 0.016 eV in r²SCAN+rVV10 (1.4% of their mean size), by 0.009 eV or less in HSE06-D3(BJ) and RPBE (under 1%), and by 0.031 eV in rev-vdW-DF2 (3%). In the 38 quickest of 64 cases that were repeated whole, r²SCAN+rVV10's values differed by a median 0.013 eV (1%). But three of those searches ended with another path or site, and had values up to fourfold, or 1.5 eV, apart. RPBE has no dispersion term, so can put a state that dispersion binds, as it does a large adsorbed molecule, far too high. The methods' agreement is therefore also counted without it."}, {"for": ["α-cristobalite SiO₂(101) with 4.9 single silanols per nm²", "β-Si₃N₄(0001) with 6.0 NH₂ and 6.0 NH per nm²"], "about": "Plane-wave PAW DFT on slabs in VASP 6.6.1, with no zero-point terms. A learned potential proposed the structures, r²SCAN+rVV10 converged them, and any other method is a single point on those. This sort of step missed our check against measurements. Against 4 measured apparent activation energies, of silanes with silica's OH and of water with Al–CH₃, with zero-point terms added, r²SCAN+rVV10 was off by 0.27 eV on average (31% of their mean size), and too low in 2. On the same structures the error was 0.26 eV (30%) in HSE06-D3(BJ), 0.28 eV (33%) in rev-vdW-DF2, 0.48 eV (56%) in RPBE. Of 5 differences over 0.3 eV between those cases, r²SCAN+rVV10 had the right sign in 3, and was off by 0.45 eV (55%) on average. One reference was measured in supercritical CO₂, and one is our slope through two measured rates. No barrier of a metal precursor, or on a nitride, was checked. As a rough test of energies, one molecule's ligand exchanges in r²SCAN+rVV10 released this share of a whole cycle's measured heat, which includes the film's condensation: 72% for Al₂O₃. These checks, and any counts of repeated searches, are from calculations in our DFT code, another code. On our DFT code's structures for 81 cases, VASP's barriers and energies differed from that code's by a mean 0.016 eV in r²SCAN+rVV10 (1.4% of their mean size), by 0.009 eV or less in HSE06-D3(BJ) and RPBE (under 1%), and by 0.031 eV in rev-vdW-DF2 (3%). In the 38 quickest of 64 cases that were repeated whole, r²SCAN+rVV10's values differed by a median 0.013 eV (1%). But three of those searches ended with another path or site, and had values up to fourfold, or 1.5 eV, apart. RPBE has no dispersion term, so can put a state that dispersion binds, as it does a large adsorbed molecule, far too high. The methods' agreement is therefore also counted without it. A value “on a cluster” is a hybrid's on the slab, corrected to the named method on a cluster that is cut from it, and so isn't independent of that hybrid's."}], "members": [{"member": "amorphous InGaZnO₄ with 6.9 OH per nm²", "note": "Only a part of the step has a saddle."}, {"member": "hydroxylated monoclinic HfO₂(-111), with 2.3 terminal OH and 2.3 bridging OH per nm²", "note": "Its own record lists a doubt. Its barrier is out of a deeper well, in which a ligand has passed to the surface.", "r²SCAN+rVV10": -0.87, "HSE06-D3(BJ)": -1.31, "rev-vdW-DF2": -0.62, "RPBE": 1.41}, {"member": "hydroxylated α-Al₂O₃(0001), with 15.3 bridging OH per nm²", "note": "Only a part of the step has a saddle."}, {"member": "α-cristobalite SiO₂(101) with 4.9 single silanols per nm²", "r²SCAN+rVV10": 0.44, "HSE06-D3(BJ)": 0.29, "rev-vdW-DF2": 0.46, "RPBE": 1.76, "ωB97M-V on a cluster": 0.43}, {"member": "β-Si₃N₄(0001) with 6.0 NH₂ and 6.0 NH per nm²", "note": "Its own record lists a doubt. Its largest rise ends at a product far above its lowest.", "r²SCAN+rVV10": 0.05, "HSE06-D3(BJ)": -0.33, "rev-vdW-DF2": 0.14, "RPBE": 1.98, "ωB97M-V on a cluster": 0.0}], "agreement": {"margin": 0.03, "all methods but RPBE and ωB97M-V on a cluster": {"on_each_member's_sign": {"agree": 2, "disagree": 1}, "on_each_pair's_order": {"agree": 3, "disagree": 0}}, "all methods": {"on_each_member's_sign": {"agree": 1, "disagree": 2}, "on_each_pair's_order": {"agree": 2, "disagree": 1}}, "HSE06-D3(BJ) against r²SCAN+rVV10": {"on_each_member's_sign": {"agree": 2, "disagree": 1}, "on_each_pair's_order": {"agree": 3, "disagree": 0}, "mean_difference": -0.323, "mean_absolute_difference_as_percent_of_the_mean_size": 71.3, "mean_absolute_difference_in_changes_between_members_as_percent_of_their_mean_size": 22.1}, "rev-vdW-DF2 against r²SCAN+rVV10": {"on_each_member's_sign": {"agree": 3, "disagree": 0}, "on_each_pair's_order": {"agree": 3, "disagree": 0}, "mean_difference": 0.12, "mean_absolute_difference_as_percent_of_the_mean_size": 26.5, "mean_absolute_difference_in_changes_between_members_as_percent_of_their_mean_size": 17.6}, "RPBE against r²SCAN+rVV10": {"on_each_member's_sign": {"agree": 2, "disagree": 1}, "on_each_pair's_order": {"agree": 2, "disagree": 1}, "mean_difference": 1.84, "mean_absolute_difference_as_percent_of_the_mean_size": 406.6, "mean_absolute_difference_in_changes_between_members_as_percent_of_their_mean_size": 73.3}, "ωB97M-V on a cluster against r²SCAN+rVV10": {"on_each_member's_sign": {"agree": 1, "disagree": 0, "too_close_to_tell": 1}, "on_each_pair's_order": {"agree": 1, "disagree": 0}, "mean_difference": -0.03, "mean_absolute_difference_as_percent_of_the_mean_size": 12.2, "mean_absolute_difference_in_changes_between_members_as_percent_of_their_mean_size": 10.3}}}, {"quantity": "the adsorption energy, in eV", "methods_and_checks": [{"for": ["amorphous InGaZnO₄ with 6.9 OH per nm²", "hydroxylated monoclinic HfO₂(-111), with 2.3 terminal OH and 2.3 bridging OH per nm²", "hydroxylated α-Al₂O₃(0001), with 15.3 bridging OH per nm²"], "about": "Plane-wave PAW DFT on slabs in VASP 6.6.1, with no zero-point terms. A learned potential proposed the structures, r²SCAN+rVV10 converged them, and any other method is a single point on those. This sort of step missed our check against measurements. Against 4 measured apparent activation energies, of silanes with silica's OH and of water with Al–CH₃, with zero-point terms added, r²SCAN+rVV10 was off by 0.27 eV on average (31% of their mean size), and too low in 2. On the same structures the error was 0.26 eV (30%) in HSE06-D3(BJ), 0.28 eV (33%) in rev-vdW-DF2, 0.48 eV (56%) in RPBE. Of 5 differences over 0.3 eV between those cases, r²SCAN+rVV10 had the right sign in 3, and was off by 0.45 eV (55%) on average. One reference was measured in supercritical CO₂, and one is our slope through two measured rates. No barrier of a metal precursor, or on a nitride, was checked. As a rough test of energies, one molecule's ligand exchanges in r²SCAN+rVV10 released this share of a whole cycle's measured heat, which includes the film's condensation: 72% for Al₂O₃. These checks, and any counts of repeated searches, are from calculations in our DFT code, another code. On our DFT code's structures for 81 cases, VASP's barriers and energies differed from that code's by a mean 0.016 eV in r²SCAN+rVV10 (1.4% of their mean size), by 0.009 eV or less in HSE06-D3(BJ) and RPBE (under 1%), and by 0.031 eV in rev-vdW-DF2 (3%). In the 38 quickest of 64 cases that were repeated whole, r²SCAN+rVV10's values differed by a median 0.013 eV (1%). But three of those searches ended with another path or site, and had values up to fourfold, or 1.5 eV, apart. RPBE has no dispersion term, so can put a state that dispersion binds, as it does a large adsorbed molecule, far too high. The methods' agreement is therefore also counted without it."}, {"for": ["α-cristobalite SiO₂(101) with 4.9 single silanols per nm²", "β-Si₃N₄(0001) with 6.0 NH₂ and 6.0 NH per nm²"], "about": "Plane-wave PAW DFT on slabs in VASP 6.6.1, with no zero-point terms. A learned potential proposed the structures, r²SCAN+rVV10 converged them, and any other method is a single point on those. This sort of step missed our check against measurements. Against 4 measured apparent activation energies, of silanes with silica's OH and of water with Al–CH₃, with zero-point terms added, r²SCAN+rVV10 was off by 0.27 eV on average (31% of their mean size), and too low in 2. On the same structures the error was 0.26 eV (30%) in HSE06-D3(BJ), 0.28 eV (33%) in rev-vdW-DF2, 0.48 eV (56%) in RPBE. Of 5 differences over 0.3 eV between those cases, r²SCAN+rVV10 had the right sign in 3, and was off by 0.45 eV (55%) on average. One reference was measured in supercritical CO₂, and one is our slope through two measured rates. No barrier of a metal precursor, or on a nitride, was checked. As a rough test of energies, one molecule's ligand exchanges in r²SCAN+rVV10 released this share of a whole cycle's measured heat, which includes the film's condensation: 72% for Al₂O₃. These checks, and any counts of repeated searches, are from calculations in our DFT code, another code. On our DFT code's structures for 81 cases, VASP's barriers and energies differed from that code's by a mean 0.016 eV in r²SCAN+rVV10 (1.4% of their mean size), by 0.009 eV or less in HSE06-D3(BJ) and RPBE (under 1%), and by 0.031 eV in rev-vdW-DF2 (3%). In the 38 quickest of 64 cases that were repeated whole, r²SCAN+rVV10's values differed by a median 0.013 eV (1%). But three of those searches ended with another path or site, and had values up to fourfold, or 1.5 eV, apart. RPBE has no dispersion term, so can put a state that dispersion binds, as it does a large adsorbed molecule, far too high. The methods' agreement is therefore also counted without it. A value “on a cluster” is a hybrid's on the slab, corrected to the named method on a cluster that is cut from it, and so isn't independent of that hybrid's."}], "members": [{"member": "amorphous InGaZnO₄ with 6.9 OH per nm²", "note": "Its own record lists a doubt. In its adsorbed state a bond of the surface's own has already changed. It lies at whichever site of one amorphous patch its own search chose, so a difference from another member can be that of their sites.", "r²SCAN+rVV10": -1.75, "HSE06-D3(BJ)": -1.91, "rev-vdW-DF2": -1.4, "RPBE": 0.38}, {"member": "hydroxylated monoclinic HfO₂(-111), with 2.3 terminal OH and 2.3 bridging OH per nm²", "note": "Its own record lists a doubt. Its barrier is out of a deeper well, in which a ligand has passed to the surface.", "r²SCAN+rVV10": -1.41, "HSE06-D3(BJ)": -1.85, "rev-vdW-DF2": -1.16, "RPBE": 0.49}, {"member": "hydroxylated α-Al₂O₃(0001), with 15.3 bridging OH per nm²", "note": "Its own record lists a doubt. Its largest rise ends at a product far above its lowest.", "r²SCAN+rVV10": -0.67, "HSE06-D3(BJ)": -0.99, "rev-vdW-DF2": -0.66, "RPBE": 0.24}, {"member": "α-cristobalite SiO₂(101) with 4.9 single silanols per nm²", "r²SCAN+rVV10": -0.7, "HSE06-D3(BJ)": -0.97, "rev-vdW-DF2": -0.65, "RPBE": 0.36, "ωB97M-V on a cluster": -0.94}, {"member": "β-Si₃N₄(0001) with 6.0 NH₂ and 6.0 NH per nm²", "note": "Its own record lists a doubt. Its largest rise ends at a product far above its lowest.", "r²SCAN+rVV10": -0.59, "HSE06-D3(BJ)": -0.96, "rev-vdW-DF2": -0.53, "RPBE": 0.86, "ωB97M-V on a cluster": -0.76}], "agreement": {"margin": 0.03, "all methods but RPBE and ωB97M-V on a cluster": {"on_each_member's_sign": {"agree": 5, "disagree": 0}, "on_each_pair's_order": {"agree": 7, "disagree": 0, "too_close_to_tell": 3}}, "all methods": {"on_each_member's_sign": {"agree": 0, "disagree": 5}, "on_each_pair's_order": {"agree": 3, "disagree": 3, "too_close_to_tell": 4}}, "HSE06-D3(BJ) against r²SCAN+rVV10": {"on_each_member's_sign": {"agree": 5, "disagree": 0}, "on_each_pair's_order": {"agree": 7, "disagree": 0, "too_close_to_tell": 3}, "mean_difference": -0.312, "mean_absolute_difference_as_percent_of_the_mean_size": 30.5, "mean_absolute_difference_in_changes_between_members_as_percent_of_their_mean_size": 21.6}, "rev-vdW-DF2 against r²SCAN+rVV10": {"on_each_member's_sign": {"agree": 5, "disagree": 0}, "on_each_pair's_order": {"agree": 9, "disagree": 0, "too_close_to_tell": 1}, "mean_difference": 0.144, "mean_absolute_difference_as_percent_of_the_mean_size": 14.1, "mean_absolute_difference_in_changes_between_members_as_percent_of_their_mean_size": 28.8}, "RPBE against r²SCAN+rVV10": {"on_each_member's_sign": {"agree": 0, "disagree": 5}, "on_each_pair's_order": {"agree": 5, "disagree": 3, "too_close_to_tell": 2}, "mean_difference": 1.49, "mean_absolute_difference_as_percent_of_the_mean_size": 145.5, "mean_absolute_difference_in_changes_between_members_as_percent_of_their_mean_size": 107.2}, "ωB97M-V on a cluster against r²SCAN+rVV10": {"on_each_member's_sign": {"agree": 2, "disagree": 0}, "on_each_pair's_order": {"agree": 1, "disagree": 0}, "mean_difference": -0.205, "mean_absolute_difference_as_percent_of_the_mean_size": 31.8, "mean_absolute_difference_in_changes_between_members_as_percent_of_their_mean_size": 63.6}}}, {"quantity": "the reaction energy, in eV", "methods_and_checks": [{"for": ["amorphous InGaZnO₄ with 6.9 OH per nm²", "hydroxylated monoclinic HfO₂(-111), with 2.3 terminal OH and 2.3 bridging OH per nm²", "hydroxylated α-Al₂O₃(0001), with 15.3 bridging OH per nm²"], "about": "Plane-wave PAW DFT on slabs in VASP 6.6.1, with no zero-point terms. A learned potential proposed the structures, r²SCAN+rVV10 converged them, and any other method is a single point on those. This sort of step missed our check against measurements. Against 4 measured apparent activation energies, of silanes with silica's OH and of water with Al–CH₃, with zero-point terms added, r²SCAN+rVV10 was off by 0.27 eV on average (31% of their mean size), and too low in 2. On the same structures the error was 0.26 eV (30%) in HSE06-D3(BJ), 0.28 eV (33%) in rev-vdW-DF2, 0.48 eV (56%) in RPBE. Of 5 differences over 0.3 eV between those cases, r²SCAN+rVV10 had the right sign in 3, and was off by 0.45 eV (55%) on average. One reference was measured in supercritical CO₂, and one is our slope through two measured rates. No barrier of a metal precursor, or on a nitride, was checked. As a rough test of energies, one molecule's ligand exchanges in r²SCAN+rVV10 released this share of a whole cycle's measured heat, which includes the film's condensation: 72% for Al₂O₃. These checks, and any counts of repeated searches, are from calculations in our DFT code, another code. On our DFT code's structures for 81 cases, VASP's barriers and energies differed from that code's by a mean 0.016 eV in r²SCAN+rVV10 (1.4% of their mean size), by 0.009 eV or less in HSE06-D3(BJ) and RPBE (under 1%), and by 0.031 eV in rev-vdW-DF2 (3%). In the 38 quickest of 64 cases that were repeated whole, r²SCAN+rVV10's values differed by a median 0.013 eV (1%). But three of those searches ended with another path or site, and had values up to fourfold, or 1.5 eV, apart. RPBE has no dispersion term, so can put a state that dispersion binds, as it does a large adsorbed molecule, far too high. The methods' agreement is therefore also counted without it."}, {"for": ["α-cristobalite SiO₂(101) with 4.9 single silanols per nm²", "β-Si₃N₄(0001) with 6.0 NH₂ and 6.0 NH per nm²"], "about": "Plane-wave PAW DFT on slabs in VASP 6.6.1, with no zero-point terms. A learned potential proposed the structures, r²SCAN+rVV10 converged them, and any other method is a single point on those. This sort of step missed our check against measurements. Against 4 measured apparent activation energies, of silanes with silica's OH and of water with Al–CH₃, with zero-point terms added, r²SCAN+rVV10 was off by 0.27 eV on average (31% of their mean size), and too low in 2. On the same structures the error was 0.26 eV (30%) in HSE06-D3(BJ), 0.28 eV (33%) in rev-vdW-DF2, 0.48 eV (56%) in RPBE. Of 5 differences over 0.3 eV between those cases, r²SCAN+rVV10 had the right sign in 3, and was off by 0.45 eV (55%) on average. One reference was measured in supercritical CO₂, and one is our slope through two measured rates. No barrier of a metal precursor, or on a nitride, was checked. As a rough test of energies, one molecule's ligand exchanges in r²SCAN+rVV10 released this share of a whole cycle's measured heat, which includes the film's condensation: 72% for Al₂O₃. These checks, and any counts of repeated searches, are from calculations in our DFT code, another code. On our DFT code's structures for 81 cases, VASP's barriers and energies differed from that code's by a mean 0.016 eV in r²SCAN+rVV10 (1.4% of their mean size), by 0.009 eV or less in HSE06-D3(BJ) and RPBE (under 1%), and by 0.031 eV in rev-vdW-DF2 (3%). In the 38 quickest of 64 cases that were repeated whole, r²SCAN+rVV10's values differed by a median 0.013 eV (1%). But three of those searches ended with another path or site, and had values up to fourfold, or 1.5 eV, apart. RPBE has no dispersion term, so can put a state that dispersion binds, as it does a large adsorbed molecule, far too high. The methods' agreement is therefore also counted without it. A value “on a cluster” is a hybrid's on the slab, corrected to the named method on a cluster that is cut from it, and so isn't independent of that hybrid's."}], "members": [{"member": "amorphous InGaZnO₄ with 6.9 OH per nm²", "note": "Its own record lists a doubt. In RPBE another of its products lies lower. It lies at whichever site of one amorphous patch its own search chose, so a difference from another member can be that of their sites.", "r²SCAN+rVV10": -0.37, "HSE06-D3(BJ)": -0.44, "rev-vdW-DF2": -0.14, "RPBE": 0.95}, {"member": "hydroxylated monoclinic HfO₂(-111), with 2.3 terminal OH and 2.3 bridging OH per nm²", "note": "Its own record lists a doubt. Its barrier is out of a deeper well, in which a ligand has passed to the surface.", "r²SCAN+rVV10": -0.27, "HSE06-D3(BJ)": -0.56, "rev-vdW-DF2": -0.09, "RPBE": 1.18}, {"member": "hydroxylated α-Al₂O₃(0001), with 15.3 bridging OH per nm²", "note": "Its own record lists a doubt. Its largest rise ends at a product far above its lowest.", "r²SCAN+rVV10": -0.49, "HSE06-D3(BJ)": -0.75, "rev-vdW-DF2": -0.38, "RPBE": 0.9}, {"member": "α-cristobalite SiO₂(101) with 4.9 single silanols per nm²", "r²SCAN+rVV10": 0.45, "HSE06-D3(BJ)": 0.32, "rev-vdW-DF2": 0.47, "RPBE": 1.03, "ωB97M-V on a cluster": 0.22}, {"member": "β-Si₃N₄(0001) with 6.0 NH₂ and 6.0 NH per nm²", "note": "Its own record lists a doubt. Its largest rise ends at a product far above its lowest.", "r²SCAN+rVV10": 0.52, "HSE06-D3(BJ)": 0.28, "rev-vdW-DF2": 0.53, "RPBE": 1.32}], "agreement": {"margin": 0.03, "all methods but RPBE and ωB97M-V on a cluster": {"on_each_member's_sign": {"agree": 5, "disagree": 0}, "on_each_pair's_order": {"agree": 8, "disagree": 2}}, "all methods": {"on_each_member's_sign": {"agree": 2, "disagree": 3}, "on_each_pair's_order": {"agree": 7, "disagree": 3}}, "HSE06-D3(BJ) against r²SCAN+rVV10": {"on_each_member's_sign": {"agree": 5, "disagree": 0}, "on_each_pair's_order": {"agree": 8, "disagree": 2}, "mean_difference": -0.198, "mean_absolute_difference_as_percent_of_the_mean_size": 47.1, "mean_absolute_difference_in_changes_between_members_as_percent_of_their_mean_size": 20.1}, "rev-vdW-DF2 against r²SCAN+rVV10": {"on_each_member's_sign": {"agree": 5, "disagree": 0}, "on_each_pair's_order": {"agree": 10, "disagree": 0}, "mean_difference": 0.11, "mean_absolute_difference_as_percent_of_the_mean_size": 26.2, "mean_absolute_difference_in_changes_between_members_as_percent_of_their_mean_size": 21.1}, "RPBE against r²SCAN+rVV10": {"on_each_member's_sign": {"agree": 2, "disagree": 3}, "on_each_pair's_order": {"agree": 9, "disagree": 1}, "mean_difference": 1.11, "mean_absolute_difference_as_percent_of_the_mean_size": 263.8, "mean_absolute_difference_in_changes_between_members_as_percent_of_their_mean_size": 82.0}}}]}